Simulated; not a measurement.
{"formula": "La3Ga5TaO14", "space_group": "P321", "property": "Bader charges", "method": {"name": "r²SCAN, with Bader's analysis of the density", "program": "our DFT code", "known_error": "In our tests on over 100 crystals, our DFT code's and VASP's mean charges of an element differed by 0.01 e in the median, and by about 0.3 e at most, in perchlorates, where our DFT code's match a calculation with all the electrons."}, "notes": ["A Bader charge is not an oxidation state: in a salt it's usually smaller, and in an alloy it also counts how the atoms share the space.", "Our own script averages the atoms' charges, and gives any maximum of the density on a bond between two like atoms of a non-metal or metalloid to those atoms.", "Electrons between the atoms, as in an electride, count as an atom's unless the density has a maximum there.", "The values leave out spin–orbit coupling."], "values": {"mean_charges_e": {"La": 2.23, "Ga": 1.89, "Ta": 2.79, "O": -1.35}, "mean_basin_volumes_Å3": {"La": 19.0, "Ga": 8.6, "Ta": 9.8, "O": 14.1}}, "structure": {"cell": {"a": 8.243, "c": 5.227}, "sites": [["La", "3e", 0.4267, 0, 0], ["Ga", "2d", "1/3", "2/3", 0.4699], ["Ga", "3f", 0.7581, 0, 0.5], ["Ta", "1a", 0, 0, 0], ["O", "2d", "1/3", "2/3", 0.8168], ["O", "6g", 0.0773, 0.2198, 0.7622], ["O", "6g", 0.1453, 0.6875, 0.3058]], "relaxed_in": "r²SCAN", "starting_structure": "a calculated one from the Materials Project"}, "ground_state": {"method": "r²SCAN", "program": "our DFT code", "energy_above_hull_meV_per_atom": 71, "magnetic_order": "none"}, "notes_on_the_results": {"notes": ["The remaining notes are on the crystal's structure and ground state.", "The ground state's Fermi level lies about 0.8 eV above a gap of about 4.3 eV, with 1 electron between them for every 23 atoms.", "Spin–orbit coupling takes the ground state's density of states at the Fermi level from 0.15 to 0.10 per eV per atom."]}, "run_times": {"this_property": ["Our DFT code, r²SCAN single point with Bader charges (23 atoms, 288 k-points): 21 s on 16 vCPUs (AMD EPYC)."]}}